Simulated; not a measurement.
{"formula": "Ti2Cu3", "space_group": "I4/mmm", "property": "orbital make-up of the electronic states", "method": {"name": "r²SCAN, with Löwdin's projections of the states", "program": "our DFT code", "known_error": "In our tests on 61 crystals, our DFT code and VASP agreed within 0.05 eV on a centre and 1 point on a share nine times in ten, but another choice of orbitals often changes a share by 10 to 60% of itself, and typically moves a centre by 0.1 eV, or by 0.3 for an early metal's d and 0.7 for a metal's p."}, "notes": ["Our DFT code projects the states on free atoms' orbitals, made orthogonal by Löwdin's method, and our own script averages over energy, so counts and shares are approximate.", "A shell's centre is the mean energy of the middle 80% of its filled states, over all its element's atoms, and its marks are the means around their 10% and 90% points. Its count includes its share of the bonds, so a formally empty shell has one too.", "Energies are from the Fermi level, and states are counted down to −12 eV, or −17 for Ti 3d. A shell may have gaps between its marks, so its centre is a mean and needn't be a level. Weight in a distant band can pull a mark far out, and the centre too.", "Densities of states are of both spins, and are converged to about 5%, except beside narrow peaks and in dips. Those at the Fermi level are averaged over about 0.1 eV, so beside a steep edge they take in its tail.", "The rest of the states lies in shells that aren't named, such as most elements' outer s, or in no orbital, as between the atoms. Most metals' empty p shells aren't projected on, so their neighbours' counts and shares take in part of that weight.", "The remaining notes are on the crystal's structure and ground state.", "A real form can lie above another if it is made at high pressure or temperature. DFT can also misrank two forms, as r²SCAN puts rutile above anatase, and hcp Co above bcc.", "r²SCAN can give a metal moments that are too large, or that the real one lacks, and can choose the wrong order."], "caution": "The crystal's structure or ground state is in some doubt; see the notes after the results.", "values": {"filled_shells": {"Ti 3d": {"electrons_per_atom": 3.0, "centre_eV": -1.79, "lower_mark_eV": -4.5, "upper_mark_eV": -0.2}, "Cu 3d": {"electrons_per_atom": 9.7, "centre_eV": -3.47, "lower_mark_eV": -4.5, "upper_mark_eV": -2.5}}, "states_at_the_fermi_level_per_eV_per_atom": 0.53, "mean_states_per_eV_per_atom_in_ranges_from_the_fermi_level": {"−1.5 to 0 eV": 0.7, "−0.3 to 0 eV": 0.74, "0 to 0.3 eV": 0.45, "0 to 1.5 eV": 0.87}, "shares_at_the_fermi_level_percent": {"Ti 3d": 68, "Cu 3d": 12, "the rest": 20}, "states_at_the_fermi_level_per_eV_per_atom_of_its_element": {"Ti 3d": 0.9, "Cu 3d": 0.11}}, "structure": {"cell": {"a": 3.099, "c": 14.207}, "sites": [["Ti", "4e", 0, 0, 0.3952], ["Cu", "2a", 0, 0, 0], ["Cu", "4e", 0, 0, 0.2062]], "relaxed_in": "r²SCAN", "starting_structure": "a calculated one from the Materials Project"}, "ground_state": {"method": "r²SCAN", "program": "our DFT code", "energy_above_hull_meV_per_atom": 40, "magnetic_order": "antiferromagnetic", "kind_of_order_is_decided_in_this_method": false}, "notes_on_the_results": {"notes": ["Within 1.5 eV of the Fermi level the density of states, per eV and atom and averaged over about 0.1 eV, is highest (1.54) at +1.20 eV. Within 1.5 eV of the Fermi level it is lowest (0.46) at +0.30 eV.", "The remaining notes are on the crystal's structure and ground state.", "Another structure of this formula, a measured one (COD 1525232) in space group P4/nmm, lies 38 meV per atom below the crystal.", "The magnetic order is undecided, since the lowest states are too close to rank with confidence."]}, "run_times": {"this_property": ["Our DFT code, r²SCAN single point with density of states (10 atoms, 363 k-points, 2,205-point k-mesh for the density of states, spin-polarised): 24 s on 16 vCPUs (AMD EPYC)."]}}